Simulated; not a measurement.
{"material": "amorphous SiO₂/largely crystalline HfO₂ with an oxide layer of 75% Lu and 25% La", "family": "dipole layers between amorphous silica and largely crystalline hafnia", "design": {"dopant": "La", "codopant": "Lu", "share": 75}, "added_cations_1e14_per_cm2": {"La": 1.81, "Lu": 5.44}, "method": "Learned potentials made this structure. NEP89 quenched the two films, and PET-MAD relaxed them, and then, with every mass set to 25 u, melted the middle of the stack at 5000 K, held it at 3200 K for 4.5 ps, cooled it to 1400 K in 9 ps and then to 100 K, and relaxed it. r²SCAN at 500 eV (PAW, Γ point, dipole correction) then relaxed it for up to 12 steps, towards 0.12 eV/Å. Atoms tagged 0 stayed where the potentials put them, and those tagged 2 moved as one body. The undoped stacks' and crystalline oxides' values were calculated beforehand in the DFT code, with the same PAW files. A threshold shift is the vacuum step of a blank, which is the same stack with a layer of HfO₂, less this stack's.", "check_against_measurements": "This method missed its check: for six elements, differences between mean shifts were 0.32 V off, where 0.25 was allowed and predicting no change gives 0.44. That supports a large change's direction, and not its size. The other quantities are unchecked. No measured shift was compared for Lu.", "limits": "There is no silicon channel, gate metal or fixed charge, and the layer was put at the interface by hand. The potentials have no explicit long-range electrostatics. PET-MAD's energies favour large dipoles more than r²SCAN's do, so it probably exaggerates differences between layers. The slab's free faces can set its gap. The melt's height is fixed by an assumed volume for each oxide, which the added thickness mostly repeats.", "note": "This is one small glass. Its step scatters from glass to glass by 0.6 to 1.2 V, depending on the layer, so only the mean of many is a prediction. A state's shares are as the DFT code divides it among the atoms, and another division would give other shares.", "zero_of_the_shifts": "The blank only adds HfO₂ to HfO₂, which should shift nothing, yet its vacuum step lies 0.26 ± 0.05 V from that of the stack with no layer, for an unknown cause. So the zero of these shifts is unsure by about that much, and those from the blank were mostly more negative than the measured ones.", "threshold_shift_of_all_cells_V": {"mean": -0.294, "standard_error": 0.073, "cells": 128, "mean_from_the_stack_with_no_layer": -0.029}, "r2SCAN": {"vacuum_step_hafnia_less_silica_eV": -1.557, "slab_gap_eV": 4.48, "highest_filled_state_shares": {"O": 0.93, "Si": 0.0, "Hf": 0.04, "Lu": 0.02, "La": 0.01}, "lowest_empty_state_shares": {"O": 0.42, "Si": 0.0, "Hf": 0.53, "Lu": 0.03, "La": 0.01}, "threshold_shift_V": -0.139, "largest_force_left_eV_per_angstrom": 0.084, "dopants": {"La": {"effective_coordination_number": 5.32, "oxygen_bond_angstrom": 2.363, "share_of_its_oxygens_on_Si": 0.45, "share_of_its_oxygens_on_Hf": 0.73}, "Lu": {"effective_coordination_number": 4.73, "oxygen_bond_angstrom": 2.157, "share_of_its_oxygens_on_Si": 0.45, "share_of_its_oxygens_on_Hf": 0.59}}, "Si_O_Si_bridges": 40, "oxygens_on_one_Si": 17, "O_O_bonds": 0}, "structure_from_the_learned_potentials": {"cell_angstrom": [10.5, 10.5, 29.0], "elements": "O O O O O Si Si O O O O O O O Si O O Si O O O Si Si Si Si O O Si O O O Si O Si O O O O O O O Si O O O Si O Si O O Si Si O O Si O Si O O Si Si O O O Si O Si O O Si O Si O O O O Hf Hf O Hf Hf O O O O O O O O Hf O O Hf Hf O Hf O Hf Hf O O O Hf O Hf Hf O Hf O Hf O O O O Hf O Hf Hf O Hf O Hf O Hf O O O O O O O O O O O O O O O Hf Hf Hf O O Lu O O O Lu La O O O O O La O O Lu O Lu O Lu Lu", "tags": "00010000110000011110000101110100111110010010011010111110110100111001111021121221221111122221212221111121122211212212122211121112221211222121211211111111111111111111", "positions_angstrom": [[8.595, 2.858, 5.109], [7.49, 2.323, 7.419], [4.572, 2.184, 7.703], [4.73, 4.406, 12.148], [8.938, 7.068, 8.36], [7.246, 3.088, 6.01], [4.482, 1.883, 6.114], [7.182, 4.684, 6.292], [3.078, 9.826, 13.138], [2.34, 1.134, 8.855], [0.291, 10.341, 7.773], [3.583, 8.041, 5.657], [9.866, 8.601, 6.067], [5.073, 6.066, 6.221], [10.054, 2.414, 5.711], [7.898, 5.761, 10.615], [2.172, 4.726, 11.702], [3.856, 1.759, 9.128], [4.387, 0.273, 9.673], [5.875, 2.416, 5.43], [7.478, 7.368, 6.259], [3.532, 6.531, 6.261], [8.811, 2.454, 8.341], [1.596, 9.584, 13.736], [6.568, 6.095, 6.796], [8.878, 3.741, 9.292], [6.406, 6.849, 13.272], [6.304, 9.691, 18.793], [2.935, 6.519, 7.782], [3.614, 5.128, 9.679], [10.207, 0.818, 5.373], [3.209, 9.513, 6.245], [3.777, 2.755, 10.382], [0.767, 8.817, 11.019], [1.442, 8.18, 14.497], [2.133, 9.226, 10.269], [8.98, 1.131, 9.28], [2.65, 5.409, 5.447], [6.499, 6.269, 8.417], [1.362, 0.306, 14.818], [4.184, 0.282, 5.869], [2.167, 3.931, 5.988], [1.012, 5.629, 9.513], [8.343, 9.506, 7.886], [10.048, 2.59, 7.321], [7.643, 6.868, 9.408], [5.259, 8.411, 18.398], [9.527, 10.202, 8.783], [7.893, 3.46, 11.782], [0.786, 3.398, 5.285], [3.61, 4.246, 11.044], [0.594, 6.841, 14.901], [9.993, 9.326, 10.115], [4.612, 5.811, 15.2], [0.927, 5.618, 11.146], [2.064, 4.099, 7.623], [2.941, 10.13, 9.2], [0.985, 5.526, 14.07], [1.741, 9.798, 5.649], [8.734, 4.335, 10.777], [8.673, 8.107, 7.091], [3.147, 9.31, 7.847], [0.758, 7.239, 11.455], [8.246, 7.299, 17.873], [4.596, 9.718, 13.699], [3.262, 2.797, 5.584], [2.335, 5.307, 8.693], [7.245, 8.171, 10.219], [10.103, 4.797, 11.504], [5.569, 7.017, 14.68], [0.582, 9.613, 12.447], [0.245, 10.005, 6.183], [3.844, 2.73, 23.824], [10.477, 7.855, 18.659], [3.345, 2.946, 15.417], [1.402, 2.729, 23.885], [8.652, 0.95, 19.79], [2.552, 4.479, 23.459], [9.052, 7.978, 21.87], [0.983, 9.528, 18.509], [10.463, 6.228, 22.36], [9.092, 9.734, 23.821], [4.847, 6.219, 20.1], [2.13, 4.38, 17.96], [4.81, 4.245, 18.008], [7.62, 6.114, 20.041], [6.734, 0.816, 18.946], [9.092, 2.733, 23.823], [6.65, 2.731, 23.878], [2.551, 0.979, 23.458], [6.332, 0.981, 22.06], [7.635, 2.761, 20.075], [7.798, 4.48, 23.452], [3.542, 4.474, 19.66], [1.402, 9.727, 23.884], [10.465, 2.73, 22.355], [9.054, 0.987, 21.867], [0.742, 2.81, 18.452], [3.562, 1.033, 19.799], [6.996, 9.691, 17.186], [7.512, 4.229, 18.023], [10.187, 9.976, 20.085], [2.551, 7.978, 23.461], [4.867, 2.771, 20.225], [0.997, 6.161, 18.47], [5.213, 6.231, 22.35], [6.327, 4.481, 22.061], [7.798, 7.98, 23.453], [7.624, 9.332, 19.755], [8.415, 8.32, 16.15], [3.804, 0.981, 21.873], [9.476, 1.564, 17.992], [6.651, 6.231, 23.876], [3.844, 9.733, 23.83], [8.833, 7.694, 19.783], [3.803, 7.985, 21.874], [3.687, 8.043, 19.705], [7.801, 0.981, 23.45], [1.08, 0.98, 22.069], [10.467, 9.728, 22.354], [10.218, 6.044, 20.252], [8.75, 4.466, 19.784], [10.176, 2.698, 20.196], [5.214, 2.73, 22.352], [4.339, 1.272, 17.973], [10.091, 4.529, 18.213], [1.519, 0.902, 17.619], [1.078, 4.481, 22.073], [1.404, 6.228, 23.891], [3.847, 6.231, 23.827], [5.041, 9.894, 20.165], [6.652, 9.732, 23.878], [6.698, 7.195, 15.829], [2.406, 8.097, 18.124], [9.049, 4.487, 21.868], [3.8, 4.485, 21.871], [9.092, 6.23, 23.832], [2.339, 2.661, 19.779], [1.08, 7.975, 22.072], [10.314, 0.911, 16.072], [5.213, 9.732, 22.355], [6.161, 2.704, 18.605], [7.021, 4.19, 14.753], [6.329, 7.982, 22.062], [1.803, 4.402, 15.632], [10.064, 9.578, 16.814], [4.771, 0.371, 14.874], [1.063, 6.344, 16.415], [3.226, 1.046, 16.164], [7.644, 8.712, 12.337], [0.367, 2.944, 16.222], [7.972, 9.512, 14.583], [2.458, 9.857, 19.915], [9.52, 7.175, 14.926], [5.774, 9.871, 12.652], [6.209, 6.292, 18.037], [8.696, 1.591, 15.238], [6.496, 2.368, 16.598], [8.433, 3.498, 16.179], [2.435, 6.196, 19.85], [6.629, 4.763, 12.755], [4.647, 8.337, 14.547], [5.156, 3.896, 15.785], [6.832, 0.5, 15.552]]}, "structure_after_r2SCAN": {"cell_angstrom": [10.5, 10.5, 29.0], "elements": "O O O O O Si Si O O O O O O O Si O O Si O O O Si Si Si Si O O Si O O O Si O Si O O O O O O O Si O O O Si O Si O O Si Si O O Si O Si O O Si Si O O O Si O Si O O Si O Si O O O O Hf Hf O Hf Hf O O O O O O O O Hf O O Hf Hf O Hf O Hf Hf O O O Hf O Hf Hf O Hf O Hf O O O O Hf O Hf Hf O Hf O Hf O Hf O O O O O O O O O O O O O O O Hf Hf Hf O O Lu O O O Lu La O O O O O La O O Lu O Lu O Lu Lu", "tags": "00010000110000011110000101110100111110010010011010111110110100111001111021121221221111122221212221111121122211212212122211121112221211222121211211111111111111111111", "positions_angstrom": [[8.595, 2.858, 5.109], [7.49, 2.323, 7.419], [4.572, 2.184, 7.703], [4.718, 4.467, 12.19], [8.938, 7.068, 8.36], [7.246, 3.088, 6.01], [4.482, 1.883, 6.114], [7.182, 4.684, 6.292], [2.813, 10.321, 12.893], [2.34, 1.172, 8.838], [0.291, 10.341, 7.773], [3.583, 8.041, 5.657], [9.866, 8.601, 6.067], [5.073, 6.066, 6.221], [10.054, 2.414, 5.711], [7.93, 5.802, 10.594], [2.18, 4.771, 11.745], [3.856, 1.782, 9.136], [4.372, 0.286, 9.662], [5.875, 2.416, 5.43], [7.478, 7.368, 6.259], [3.532, 6.531, 6.261], [8.811, 2.454, 8.341], [1.376, 9.995, 13.561], [6.568, 6.095, 6.796], [8.86, 3.728, 9.31], [6.124, 7.266, 12.968], [6.006, 10.161, 18.484], [2.935, 6.519, 7.782], [3.611, 5.122, 9.689], [10.207, 0.818, 5.373], [3.209, 9.513, 6.245], [3.782, 2.768, 10.409], [0.704, 8.858, 10.971], [1.313, 8.634, 14.412], [2.075, 9.279, 10.236], [8.982, 1.131, 9.285], [2.65, 5.409, 5.447], [6.499, 6.269, 8.417], [1.06, 0.754, 14.558], [4.184, 0.282, 5.869], [2.167, 3.931, 5.988], [1.035, 5.63, 9.549], [8.343, 9.506, 7.886], [10.048, 2.59, 7.321], [7.644, 6.893, 9.389], [4.956, 8.883, 18.103], [9.527, 10.202, 8.783], [7.816, 3.574, 11.807], [0.786, 3.398, 5.285], [3.602, 4.266, 11.069], [0.369, 7.318, 14.667], [9.922, 9.272, 10.054], [4.4, 6.289, 15.027], [0.924, 5.667, 11.192], [2.064, 4.099, 7.623], [2.92, 10.158, 9.181], [0.786, 6.019, 13.811], [1.741, 9.798, 5.649], [8.735, 4.346, 10.788], [8.673, 8.107, 7.091], [3.147, 9.31, 7.847], [0.747, 7.301, 11.415], [7.912, 7.762, 17.58], [4.311, 10.193, 13.494], [3.262, 2.797, 5.584], [2.335, 5.307, 8.693], [7.199, 8.201, 10.157], [10.111, 4.795, 11.5], [5.313, 7.469, 14.377], [0.38, 9.782, 12.29], [0.245, 10.005, 6.183], [3.532, 3.197, 23.53], [10.13, 8.319, 18.399], [3.055, 3.41, 15.124], [1.091, 3.196, 23.591], [8.331, 1.429, 19.497], [2.24, 4.945, 23.165], [8.74, 8.445, 21.576], [0.663, 9.971, 18.257], [10.152, 6.695, 22.066], [8.781, 10.2, 23.527], [4.539, 6.668, 19.761], [1.817, 4.849, 17.713], [4.484, 4.681, 17.658], [7.272, 6.562, 19.743], [6.411, 1.286, 18.655], [8.78, 3.2, 23.529], [6.339, 3.198, 23.584], [2.239, 1.445, 23.164], [6.02, 1.448, 21.766], [7.308, 3.222, 19.785], [7.486, 4.947, 23.158], [3.242, 4.926, 19.356], [1.091, 10.194, 23.589], [10.154, 3.197, 22.06], [8.743, 1.454, 21.573], [0.439, 3.268, 18.191], [3.251, 1.484, 19.519], [6.716, 10.18, 16.883], [7.179, 4.7, 17.75], [9.901, 10.483, 19.799], [2.239, 8.444, 23.166], [4.559, 3.24, 19.927], [0.687, 6.638, 18.238], [4.902, 6.698, 22.056], [6.016, 4.948, 21.767], [7.487, 8.446, 23.158], [7.332, 9.812, 19.45], [8.177, 8.793, 15.876], [3.492, 1.448, 21.579], [9.144, 2.067, 17.697], [6.34, 6.698, 23.582], [3.533, 10.2, 23.536], [8.47, 8.128, 19.496], [3.491, 8.451, 21.579], [3.39, 8.476, 19.42], [7.489, 1.448, 23.156], [0.768, 1.446, 21.775], [10.155, 10.195, 22.06], [9.882, 6.501, 19.962], [8.416, 4.922, 19.491], [9.858, 3.167, 19.914], [4.902, 3.197, 22.057], [4.027, 1.743, 17.697], [9.762, 4.976, 17.913], [1.183, 1.358, 17.372], [0.766, 4.948, 21.779], [1.093, 6.695, 23.597], [3.535, 6.698, 23.533], [4.746, 10.355, 19.879], [6.34, 10.198, 23.584], [6.446, 7.748, 15.494], [2.062, 8.479, 17.891], [8.737, 4.953, 21.574], [3.489, 4.951, 21.576], [8.781, 6.697, 23.538], [2.031, 3.109, 19.506], [0.768, 8.442, 21.778], [10.002, 1.372, 15.796], [4.901, 10.198, 22.061], [5.835, 3.165, 18.284], [6.893, 4.778, 14.548], [6.018, 8.448, 21.767], [1.545, 4.858, 15.403], [9.772, 10.048, 16.56], [4.432, 0.768, 14.735], [0.72, 6.772, 16.177], [2.878, 1.546, 15.921], [7.374, 9.234, 12.116], [0.112, 3.389, 15.946], [7.806, 10.015, 14.32], [2.17, 10.296, 19.623], [9.306, 7.696, 14.606], [5.555, 10.472, 12.546], [5.868, 6.739, 17.653], [8.414, 2.088, 14.969], [6.212, 2.83, 16.276], [8.223, 3.974, 15.98], [2.113, 6.625, 19.634], [6.616, 5.174, 12.509], [4.339, 8.741, 14.196], [4.921, 4.307, 15.357], [6.553, 0.962, 15.22]]}, "run_times": ["melt and quench of 2 cells with the learned potential PET-MAD, 64 runs (164 atoms): 2,063 to 4,478 s each on 4 vCPUs (AMD EPYC, Intel Xeon).", "r²SCAN relaxation, 128 runs (164 atoms): 134 to 1,118 s each on 16 vCPUs (AMD EPYC, Intel Xeon).", "HSE06 single point, 4 runs (164 atoms): 460 to 933 s each on 16 vCPUs (AMD EPYC, Intel Xeon)."]}